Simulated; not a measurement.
{"formula": "FrPb2F5", "space_group": "I4/mmm", "property": "refractive index and optical absorption", "method": {"name": "r²SCAN+rVV10 by independent particles, moved to HSE06's gap, without excitons, local fields, phonons or spin–orbit coupling", "program": "dft", "known_error": "In our tests on 54 crystals with direct gaps over 1.2 eV, it missed the refractive index measured below the gap by 3% on average, while Abbe numbers were about a quarter too high, and absorption near the edge was often only half the measured."}, "notes": ["Local fields would lower the index and the absorption most for light polarised perpendicular to its layers. In our tests on four layered semiconductors, that index less the one within the layers was 0.2 to 0.6 too high, so a large birefringence may be half the real one, and a small one many times too small or of the wrong sign. If p, d or f levels of Pb form a band edge, spin–orbit coupling mixes them, which can shrink the spread between polarisations.", "The onsets share the error of HSE06's gap. In our tests on ten halides of Tl or Pb, HSE06 without spin–orbit coupling missed the measured gap by 0.3 eV on average, either way.", "In our tests on five halides of Tl or Pb, HSE06's gap with the coupling was 0.4 to 1.0 eV narrower than the measured one.", "Coordinates of k are in the reciprocal axes of the conventional cell.", "The remaining notes are on the crystal's structure and ground state.", "Nearly all the compounds of Fr from which the hull is built are copies of like elements' compounds, so a missing competing phase is likelier than usual.", "Without spin–orbit coupling, the gap in r²SCAN+rVV10 of a halide of Tl or Pb is typically about 10% too narrow.", "With spin–orbit coupling a gap in r²SCAN+rVV10 is usually too narrow, so it needn't be nearer the real one than the gap without."], "caution": "Some of these results are doubtful; see the notes after them.", "values": {"refractive_index_at_long_wavelengths": 1.82, "electronic_permittivity": 3.31, "refractive_index_at_589_nm": 1.86, "refractive_index_at_589_nm_by_polarisation": {"across c": 1.88, "along c": 1.82}, "birefringence_at_long_wavelengths": 0.05, "birefringence_at_589_nm": 0.057, "abbe_number": 30, "onset_of_direct_absorption_at_1_per_μm_eV": 4.73, "onset_above_band_gap_eV": 0.0, "onset_of_direct_absorption_at_10_per_μm_eV": 5.13, "direct_absorption_at_589_nm_per_μm": 0, "efficiency_of_an_ideal_solar_cell_0.5_μm_thick_by_direct_absorption_percent": 0.0}, "structure": {"cell": {"a": 4.732, "c": 13.626}, "sites": [["Fr", "2a", 0, 0, 0], ["Pb", "4e", 0, 0, 0.3286], ["F", "2b", 0, 0, 0.5], ["F", "8g", 0, 0.5, 0.1432]], "relaxed_in": "r²SCAN+rVV10", "starting_structure": "a guess, made by putting other elements into another crystal's structure, with its cell estimated from like compounds, by learned potentials and a fit to DFT's volumes"}, "ground_state": {"method": "r²SCAN+rVV10", "program": "dft", "energy_above_hull_meV_per_atom": 25, "magnetic_order": "none"}, "notes_on_the_results": {"notes": ["Every transition is moved up by 0.70 eV, which makes the least direct gap 4.73 eV, as in HSE06. That is also its band gap.", "The transition across r²SCAN+rVV10's least direct gap, at the zone-boundary point k = (0.5, 0.5, 0), is allowed: its Kane energy 2|p|²/m is 4.07 eV, as a mean over polarisations (6.1 across c and 0.00 along c).", "Some polarisation reaches 1 per μm at 4.73 eV, and at 5.52 eV all of them do, a spread of 0.79 eV. By axis, it is first reached at 4.73 eV across c and 5.52 eV along c.", "Up to 12 eV, the mean ε₂, smoothed by 0.1 eV, has peaks of 4.4 at 5.9 eV, 3.8 at 8.0 eV and 4.1 at 8.9 eV.", "Spin–orbit coupling, which is left out, narrows the least direct gap by 0.54 eV, and may move the onsets by as much."]}, "run_times": {"this_property": ["HSE06 single point with band energies (8 atoms, 32 k-points, bands at 2 k-points): 21 s on 16 vCPUs (Intel Xeon).", "r²SCAN+rVV10 single point with independent-particle optics, 2 runs (8 atoms, 100 k-points): 23 s (1 k-point for the optics, 17 empty bands) and 2.4 min (31 empty bands, k·p interpolation between the k-points) on 4 vCPUs (Intel Xeon).", "Together these used 17 vCPU-minutes."]}}